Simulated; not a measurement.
{"formula": "Pt3B", "space_group": "Imm2", "property": "surface energy and work function", "of": {"face": "(0 1 0)", "termination": "half a plane of PtB, with Pt at 1.44 Å beneath it as cut"}, "method": {"name": "r²SCAN on a slab", "program": "dft", "known_error": "In our r²SCAN tests, work functions were 0.2 eV too low on average and up to 0.7 (37 faces of 16 crystals), and five elements' mean surface energies within 21% of measurement; compounds' are untested."}, "notes": ["The surface stress is rough: in our test on one face of a metal, it went from 0.8 to 1.9 N/m with the mesh and the thickness.", "The cut leaves half of one plane on each side, and a face that ends in a whole plane can have very different values.", "The cut breaks 36.8 Pt–Pt (2.80 to 2.90 Å) and 14.7 Pt–B (2.16 Å) bonds per nm², for the two new faces together.", "The slab is bare and stoichiometric. A learned potential (PET-OMat) chose its cut and starting positions, from which r²SCAN relaxed it. A reconstruction may have been missed, and no other thickness was tried.", "The values leave out spin–orbit coupling."], "values": {"surface_energy_J_per_m2": 1.61, "work_function_eV": 5.46, "tensile_surface_stress_averaged_over_directions_N_per_m": 1.4, "outer_atoms_move_out_from_slab_middle_A": {"Pt": -0.33, "B": -0.72}}, "structure": {"cell": {"a": 2.819, "b": 7.943, "c": 4.822}, "sites": [["Pt", "2a", 0, 0, 0], ["Pt", "4d", 0, 0.1813, 0.4976], ["B", "2b", 0, 0.5, 0.1576]], "relaxed_in": "r²SCAN", "starting_structure": "a calculated one from the Alexandria database", "slab": {"atoms": 32, "thickness_A": 15.9, "surface_cell": {"a": 2.82, "b": 9.64, "gamma": 90.0}}}, "ground_state": {"method": "r²SCAN", "program": "dft", "energy_above_hull_meV_per_atom": 60, "magnetic_order": "none"}, "notes_on_the_results": {"notes": ["Relaxing forms new Pt–B bonds of 2.29 Å in place of severed ones.", "Another cut of this face gives 1.63 J/m².", "The remaining notes are on the crystal's structure and ground state.", "The crystal lies 60 meV per atom above another structure of this formula, one built by analogy with a form of Be₃B, in space group P222_1."]}, "run_times": {"this_property": ["The learned potential PET-OMat, first guess at the structure, which DFT may not use (4 atoms): 5 s on 4 vCPUs (AMD EPYC).", "The learned potential PET-OMat, screening and relaxations of candidate slabs, 3 runs (at most 112 atoms): from 39 s (1 face) to 2.9 min (13 faces) on 16 vCPUs, summing to 4.3 min.", "r²SCAN relaxation in a fixed cell, 4 runs (cell with vacuum): from 30 s (28 atoms, 65 k-points, 5 steps) to 2.1 min (16 atoms, 104 k-points, 14 steps) on 16 vCPUs (Intel Xeon), summing to 4.2 min.", "r²SCAN single point, 5 runs: from 31 s (8 atoms, 2,040 k-points) to 68 s (32 atoms, 120 k-points, cell with vacuum) on 16 vCPUs (Intel Xeon), summing to 3.5 min.", "r²SCAN single point, 3 runs (4 atoms): from 1.7 min (3,780 k-points) to 2.2 min (3,840 k-points) on 4 vCPUs (Intel Xeon), summing to 5.8 min.", "Together these used 3.6 vCPU-hours.", "These runs were for 4 cuts of its faces together."]}}